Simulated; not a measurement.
{"property": "binding of a point defect to a dislocation", "host": "SiC", "host_structure": "zinc-blende", "dislocation": "Lomer edge dislocation", "burgers_vector": "1/2⟨110⟩, 3.08 Å long", "line": "⟨110⟩", "glide_plane": "{001}", "core": "Si core", "form": "5/7 ring (rings as seen along the line)", "defect": "interstitial O", "series": ["Interstitials at the Lomer edge dislocation (Si core) in 3C-SiC, by defect", "Interstitial O at the dislocations of 3C-SiC, by dislocation"], "definition": "The defect's energy in the perfect crystal less that at its best place found at the core, each over the same cell without it, so that a positive value means attraction. The defect is defined by the atoms added and removed, and may take any shape. The main value has the Fermi level at the middle of each method's own gap, and on each side the charge that HSE06 makes stable there, among those found. The cores' own bands keep their filling.", "cell": "A periodic cell of 560 atoms, 12.3 Å long along the line, has two straight dislocations of opposite sign. Each lies 15 Å from the nearest other, and the cell was strained to cancel its mean stress, except along the line. The two cores are chemically unlike. One dislocation takes the defect.", "method": "Plane-wave PAW DFT in our DFT code, at 0 K, with no vibrations or spin–orbit coupling. Every run has a cutoff of 330 eV (the middle of its fade, and below the program's default for many elements) and Gaussian smearing of 0.01 eV. r²SCAN relaxed the structures, at its own lattice. The values in HSE06 and a dielectric-dependent r²SCAN hybrid (15.3% exact exchange, which is 1/ε∞ in r²SCAN) are single points on those. Each supercell's energy follows our DFT code's search for lower electronic states, magnetic ones included. The reference is a perfect supercell of 576 atoms with the same length along the line. Forces are under 0.02 eV/Å, at the k-point (¼, ¼, ¼). Charged cells have Kumagai and Oba's correction, with r²SCAN's static permittivity (a mean of 9.8), and the two cells are aligned by the potential at the atoms farthest from the cores. A charge counts only where our own test finds its carriers bound to the defect, and not spread through the cell or along a core. A carrier that only a hybrid's own relaxation would trap is missed.", "search": "At the core the learned potential PET-MAD made 88 relaxations, from unlike hollows and other places and from random leaps. At each charge of the main search another learned potential relaxed 68 starts. In 32 more in all, the interstitial had changed places with a near atom. DFT relaxed 6 structures: the lowest of those, and at other charges its own lowest and some with a bond opened. The perfect crystal was searched likewise, with 15 in DFT.", "known_errors": "This kind of calculation missed its small check against measurements. In Si, r²SCAN binds neutral O 44% and neutral B 90% more strongly than measured, and neutral Au 53% more weakly, though measurements average over sites. A weaker check of sites, mostly against images of nitride alloys, passed with 9 of 10: in eight cases in GaN, AlN and diamond (four from one experiment) r²SCAN puts the solute on the observed side of the core, as its size alone would, and in GaN it picks the dislocation that gathers more Al, but not the one that gathers more Mg. Binding energies in other hosts, and the charge levels, are unchecked. In 15 repeats, a cell with 1.8 times the atoms changed r²SCAN's binding by 0.025 eV (3%) on average, and by up to 0.08 eV (20%) for a charged dopant in GaAs. In 5, a longer line changed it by 0.016 eV (1%) on average. In 29 random cases, two searches from different seeds, one twice as wide and neither with exchanges of atoms, gave main values within 0.05 eV in 25. For a vacancy and an interstitial in SiC they differed by 0.6 and 0.7 eV (19 and 66%). In 6 cases the energy at some charge differed by over 0.1 eV, so the other charges and the levels are less sure. On 67 bindings in 14 semiconductors, r²SCAN in VASP differed by 0.024 eV (2%) on average, and at most by 0.18 eV (43%), for Cu in InP. That leaves out five in which VASP ended in another spin state, and those in which it gave no value. In 58 tests of r²SCAN, PBEsol and RPBE on small cells, these settings gave forces within 0.5% of those at 600 eV with the default cores.", "doubts": ["Some of these results are doubtful; see the notes after them."], "charge": {"at_the_core": 0, "in_the_perfect_crystal": 0}, "binding_energy_eV": {"r²SCAN": 4.59, "HSE06": 4.41, "dielectric-dependent r²SCAN hybrid": 4.64}, "agreement": "All find attraction. They span 0.23 eV, or 5% of their mean size.", "by_charge": {"+2": {"r²SCAN at the core": "leaves holes in a band", "r²SCAN in the perfect crystal": "leaves holes in a band"}, "+1": {"r²SCAN at the core": "not calculated", "r²SCAN in the perfect crystal": "1 C + 2 Si at 1.40–1.75 Å, 1.0 μB"}, "0": {"r²SCAN at the core": "2 Si at 1.61 Å, 0.0 μB", "r²SCAN in the perfect crystal": "1 C + 1 Si at 1.40–1.58 Å, 0.0 μB", "binding_eV": {"r²SCAN": 4.59, "HSE06": 4.41}}, "−1": {"r²SCAN at the core": "not calculated", "r²SCAN in the perfect crystal": "4 Si + 1 C at 1.78–2.16 Å, 1.0 μB, and metastable, as freeing carriers to a band gains 1.57 eV"}, "−2": {"r²SCAN at the core": "leaves electrons in a band", "r²SCAN in the perfect crystal": "4 Si at 1.79 Å, 0.0 μB, and metastable, as freeing carriers to a band gains 0.49 eV"}}, "charge_levels": {"about": "Transitions between the charges that count, in eV above the perfect crystal's valence edge, so with no shallow, hydrogen-like ones. HSE06 has only the charges that r²SCAN makes stable in or near its gap, at the core or in the crystal. The core's are given only within the window in which the clean core stays neutral, as judged by the clean array's bands and by opening a bond to trap two carriers.", "r²SCAN": {"crystal's_gap": 1.72, "in_the_perfect_crystal": {"+1/0": 0.09}, "window": [0.34, 1.66], "at_the_core": "none found", "binding_eV_with_the_Fermi_level_at_the_window's_ends": [4.59, 4.59]}, "HSE06": {"crystal's_gap": 2.23, "in_the_perfect_crystal": {"+1/0": 0.41}, "window": [0.34, 2.18], "at_the_core": "none found", "binding_eV_with_the_Fermi_level_at_the_window's_ends": [4.34, 4.41]}}, "by_place": {"about": "r²SCAN's binding at each unlike place that it relaxed, with the charge 0 there and in the perfect crystal. ", "columns": ["x from the core's middle (Å)", "y", "the clean site's volume (% over the crystal's)", "nearest atoms", "binding (eV)"], "rows": [[0.0, -1.4, 3.2, "2 Si at 1.61 Å", 4.59], [0.6, 0.4, 13.8, "1 C + 1 Si at 1.44–1.64 Å", 4.28]]}, "structures_in_r²SCAN": {"about": "Of the main states. Atoms are given in Å from the guest, with z along the line, and at the core y normal to {001}. The crystal's nearest neighbours are 1.89 Å apart. An interstitial's clean site is the six nearest atoms of the clean cell. A Löwdin charge depends on its basis, and suits only a comparison of the two places.", "clean_core": {"period_ang": 3.08, "in_6.16_ang_of_line": {"rings_of_3_4_5_or_7_atoms": {"5": 4, "7": 4}, "atoms_without_their_four_usual_neighbours": {"Si bonded to 3 C and 1 Si": 4}}, "shortest_and_longest_bonds_ang": {"Si–C": [1.8, 2.18], "Si–Si": [2.3, 2.3]}, "least_and_greatest_bond_angle_deg": [97, 129]}, "at_the_core": {"ang_from_the_core's_middle": 1.4, "side": "the extra half-plane's (compressed)", "clean_site's_Voronoi_volume_percent_over_the_crystal's": 3.2, "electron's_potential_energy_at_the_clean_site_over_the_far_atoms'_eV": 0.27, "nearest_atoms": "2 Si at 1.61 Å", "host_atoms_that_moved_over_0.3_bonds": 0, "Lowdin_charge_e": -0.8, "moment_added_to_the_cell_muB": 0.0, "atoms": ["O 0.00 0.00 0.00", "Si 1.38 -0.84 0.00", "Si -1.38 -0.84 0.00", "C 2.48 0.56 0.00", "C -2.48 0.56 0.00", "C 1.43 -1.85 1.53", "C -1.43 -1.85 1.53", "C 1.43 -1.85 -1.53", "C -1.43 -1.85 -1.53", "Si 2.01 1.61 1.53", "Si 2.01 1.61 -1.53", "Si -2.01 1.61 1.53", "Si -2.01 1.61 -1.53", "C 0.00 2.61 1.54", "C 0.00 2.61 -1.54", "Si 0.00 -2.96 1.52", "Si 0.00 -2.96 -1.52", "Si -1.15 -0.84 3.08", "Si 1.15 -0.84 3.08", "Si 1.15 -0.84 -3.08", "Si -1.15 -0.84 -3.08"]}, "in_the_perfect_crystal": {"nearest_atoms": "1 C + 1 Si at 1.40–1.58 Å", "host_atoms_that_moved_over_0.3_bonds": 0, "Lowdin_charge_e": -0.58, "moment_added_to_the_cell_muB": 0.0, "relaxation_volume_from_the_cell's_pressure_ang3": 10.3, "atoms": ["O 0.00 0.00 0.00", "C -0.25 1.31 -0.43", "Si -0.23 -1.51 -0.40", "Si 1.58 1.62 -0.42", "Si -1.16 1.62 1.16", "C 0.68 -1.90 1.19", "C -2.05 -1.79 -0.43", "C 0.65 -1.79 -1.99", "C 2.40 0.84 1.11", "C -0.24 0.84 2.64", "Si -1.16 1.55 -2.01", "Si 2.40 -1.09 1.12", "Si -0.23 -1.09 2.64", "C 2.40 0.83 -1.94", "C -2.88 0.83 1.11", "Si -2.88 -1.07 1.11", "Si 2.41 -1.07 -1.94"]}}, "notes_on_the_results": {"doubts": ["So whatever happens over about 5 Å from a core may owe more to the cell than to a lone dislocation."]}, "run_times": ["r²SCAN relaxation of the host alone in the dipole's cell, with a search for lower electronic states, in our DFT code (560 atoms): 261 s on 16 vCPUs (AMD EPYC).", "a search of a defect's sites and shapes, with the learned potential PET-MAD, 2 runs (560 to 576 atoms): 459 to 494 s each on 16 vCPUs (AMD EPYC, Intel Xeon).", "r²SCAN relaxation of the defect in the dipole's cell, with a search for lower electronic states, in our DFT code, 6 runs (561 atoms): 18 to 31 s each on one H100.", "relaxations with a learned potential, and not DFT, 12 runs (561 to 577 atoms): 7 to 25 s each on one shared H100.", "HSE06 single point of the defect in the dipole's cell, with a search for lower electronic states, in our DFT code (561 atoms): 32 s on one H100.", "HSE06 single point of the host alone in the dipole's cell, with a search for lower electronic states, in our DFT code (560 atoms): 32 s on one H100.", "r²SCAN relaxation of carriers that the clean core traps, in the dipole's cell, with a search for lower electronic states, in our DFT code, 2 runs (560 atoms): 277 to 365 s each on 16 vCPUs (AMD EPYC).", "dielectric-dependent r²SCAN hybrid single point of the defect in the dipole's cell, with a search for lower electronic states, in our DFT code (561 atoms): 39 s on one H100.", "dielectric-dependent r²SCAN hybrid single point of the host alone in the dipole's cell, with a search for lower electronic states, in our DFT code (560 atoms): 39 s on one H200.", "r²SCAN relaxation of the host alone in the perfect supercell, with a search for lower electronic states, in our DFT code (576 atoms): 245 s on 16 vCPUs (AMD EPYC).", "r²SCAN relaxation of the defect in the perfect supercell, with a search for lower electronic states, in our DFT code, 15 runs (577 atoms): 19 to 80 s each on one H100.", "HSE06 single point of the defect in the perfect supercell, with a search for lower electronic states, in our DFT code, 3 runs (577 atoms): 31 to 33 s each on one H100.", "HSE06 single point of the host alone in the perfect supercell, with a search for lower electronic states, in our DFT code (576 atoms): 29 s on one H200.", "dielectric-dependent r²SCAN hybrid single point of the defect in the perfect supercell, with a search for lower electronic states, in our DFT code (577 atoms): 41 s on one H100.", "dielectric-dependent r²SCAN hybrid single point of the host alone in the perfect supercell, with a search for lower electronic states, in our DFT code (576 atoms): 36 s on one H200."]}